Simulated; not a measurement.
{"formula": "Sm2O2S", "space_group": "P-3m1", "property": "lattice thermal conductivity", "of": {"temperature_K": 300}, "method": {"name": "the phonons' Boltzmann equation with three-phonon, four-phonon and isotope scattering, and wave-like tunnelling between branches, on forces from r²SCAN", "program": "Our DFT code, phono3py 4.13 and FourPhonon 1.3, with our own scripts for the force constants", "known_error": "In our test of r²SCAN near 300 K on 44 crystals that are bonded in three dimensions, it lay typically 13% above single crystals' measured values and 50% above polycrystals', and one in ten was off by a factor of 2."}, "notes": ["The crystal is taken as perfectly ordered, and any mixing of its elements on one kind of site, as in a solid solution, would usually lower the conductivity, and greatly if their masses differ widely.", "The conductivity is a mean over directions, for the perfect lattice as it is at 0 K, whether or not that survives to this temperature.", "The force constants were fitted to the forces in 114 randomly displaced supercells, with Born charges found by perturbation theory in our DFT code with r²SCAN.", "The strongest bonds set the cubic forces' share, which says little of a loosely held atom.", "The carriers' medians are weighted by the heat that each mode carries, and that of the free path needn't be the product of the other two. These medians follow whichever modes still carry the heat, so more scattering can raise them.", "Branches are counted from the lowest at each wavevector.", "The phonons' mesh has 2,601 wavevectors, and a listed mode's share of the heat is that of all its equivalent wavevectors together. The modes nearest Γ also stand for the longer waves that the mesh misses, so their shares, and those of the lowest frequencies, depend on the mesh.", "Tunnelling between branches is in the conductivity, and is left out of the shares of the heat and of the medians.", "The grains' walls are taken to scatter every phonon. The values by axis within one grain have the bulk crystal's tunnelling.", "The 4f levels of Sm, which scatter phonons and hold heat in a real crystal, are left out.", "Wavevectors q are in the reciprocal axes of the conventional cell.", "Our tests of these vibrations against measurement had no crystal with a partly filled 4f shell in the core.", "The remaining notes are on the crystal's structure and ground state.", "Sm is calculated as trivalent, with its 4f electrons held in the core, so their moment and levels are left out. Its PAW file is pslibrary's, regenerated with an added f projector that was set by agreement with VASP.", "Sm's empty 4f level may really lie below the conduction band, and narrow the gap.", "The gap in r²SCAN is usually too narrow, unless a real 4f level lies inside it."], "structure": {"cell": {"a": 3.9, "c": 6.737}, "sites": [["Sm", "2d", "1/3", "2/3", 0.2816], ["O", "2d", "1/3", "2/3", 0.6289], ["S", "1a", 0, 0, 0]], "relaxed_in": "r²SCAN", "starting_structure": "a measured one from the Crystallography Open Database"}, "values": {"conductivity_W_per_m_K": 14, "conductivity_by_axis_W_per_m_K": {"a": 16, "b": 16, "c": 11}, "isotopically_pure_conductivity_W_per_m_K": 15, "conductivity_in_100_nm_grains_W_per_m_K": 7.9, "conductivity_by_axis_within_one_100_nm_grain_W_per_m_K": {"a": 9.5, "b": 9.5, "c": 4.8}, "frequency_below_which_heat_is_carried_in_100_nm_grains_cm-1": {"50%": 90, "90%": 182}, "percent_of_heat_by_the_lowest_three_branches_in_100_nm_grains": 72, "lattice_thermal_diffusivity_mm2_per_s": 7.2, "isochoric_heat_capacity_MJ_per_m3_K": 2.0, "heat_carriers": {"median_free_path_nm": 70, "median_speed_km_per_s": 2.7, "median_lifetime_ps": 24, "percent_of_heat_capacity_that_carries_half_the_heat": 1.6}, "frequency_below_which_heat_is_carried_cm-1": {"50%": 68, "90%": 142}, "percent_of_heat_by_frequency_cm-1": {"0 to 20": 3, "20 to 40": 23, "40 to 60": 17, "60 to 80": 17, "80 to 100": 16, "100 to 120": 8, "120 to 140": 5, "140 to 160": 3, "160 to 180": 2, "180 to 200": 1, "over 200": 5}, "percent_of_heat_by_branch": {"1": 28, "2": 24, "3": 31, "4": 5, "5": 5, "6": 2, "7 to 15": 4}, "modes_that_carry_the_most_heat": [{"branch": 3, "at": "q = (1/17, 0, 0)", "equivalent_wavevectors": 6, "frequency_cm-1": 32, "speed_km_per_s": 5.4, "lifetime_ps": 140, "percent_of_heat": 5.6}, {"branch": 3, "at": "q = (0, 0, 1/9)", "equivalent_wavevectors": 2, "frequency_cm-1": 29, "speed_km_per_s": 5.2, "lifetime_ps": 360, "percent_of_heat": 4.8}, {"branch": 3, "at": "q = (1/17, 0, 1/9)", "equivalent_wavevectors": 6, "frequency_cm-1": 44, "speed_km_per_s": 5.3, "lifetime_ps": 84, "percent_of_heat": 2.8}, {"branch": 1, "at": "q = (0, 1/17, 1/9)", "equivalent_wavevectors": 6, "frequency_cm-1": 24, "speed_km_per_s": 3.0, "lifetime_ps": 200, "percent_of_heat": 2.1}, {"branch": 1, "at": "q = (1/17, 0, 0)", "equivalent_wavevectors": 6, "frequency_cm-1": 17, "speed_km_per_s": 2.8, "lifetime_ps": 150, "percent_of_heat": 1.7}, {"branch": 3, "at": "q = (0, 1/17, 1/9)", "equivalent_wavevectors": 6, "frequency_cm-1": 43, "speed_km_per_s": 5.2, "lifetime_ps": 47, "percent_of_heat": 1.5}, {"branch": 3, "at": "q = (1/17, 1/17, 1/9)", "equivalent_wavevectors": 12, "frequency_cm-1": 62, "speed_km_per_s": 5.0, "lifetime_ps": 28, "percent_of_heat": 1.4}, {"branch": 1, "at": "q = (0, 2/17, 1/9)", "equivalent_wavevectors": 6, "frequency_cm-1": 37, "speed_km_per_s": 2.6, "lifetime_ps": 200, "percent_of_heat": 1.3}], "heat_capacity_weighted_anharmonic_linewidth_percent_of_frequency": 1.1, "cubic_forces_at_classical_thermal_displacements_percent_of_harmonic": 15, "four_phonon_percent_of_heat_carrying_phonons_scattering": 4, "tunnelling_percent_of_conductivity": 1}, "ground_state": {"method": "r²SCAN", "program": "our DFT code", "energy_above_hull_meV_per_atom": 0, "magnetic_order_without_4f_moments": "none"}, "notes_on_the_results": {"notes": ["The conductivity would be 5% higher without four-phonon scattering, and 2% lower in the relaxation-time approximation.", "Our own correction for the longest sound waves, which phono3py's mesh samples poorly, gives 10% of the conductivity.", "By the fitted force constants, the lowest optical mode at Γ is 108 cm⁻¹, moving the atoms mostly perpendicular to c, with 98% of its kinetic energy on Sm; and the lowest mode of the waves that double the cell, at A, is 64 cm⁻¹, moving the atoms mostly perpendicular to c, with 92% of its kinetic energy on Sm.", "A separate calculation of its harmonic spectrum, by frozen waves, found no imaginary mode at its own wavevectors."]}, "run_times": {"this_property": ["Drawing of randomly displaced supercells: 1 s on 4 vCPUs (AMD EPYC).", "Our DFT code, r²SCAN single point, 116 runs: from 7 s (20 atoms, 2×2×2 k-mesh) to 20 s (30 atoms, 12 k-points) on 4 vCPUs (AMD EPYC), summing to 24 min.", "Our DFT code, r²SCAN single point, 2 runs (30 atoms, 18 k-points): 11 to 13 s each on 16 vCPUs (AMD EPYC).", "Our DFT code, r²SCAN DFPT permittivity and Born charges with their ground state (5 atoms, 144 k-points, 144-point k-mesh for the field's response in a reduced basis, 400-point k-mesh for the sum of the electric susceptibility): 57 s on 4 vCPUs (AMD EPYC).", "phono3py and FourPhonon, phonon Boltzmann transport with three-phonon scattering and randomly sampled four-phonon processes, after a fit of force constants to given forces (5 atoms, 2,601 three-phonon q-points): 2.6 min on 16 vCPUs (AMD EPYC).", "Together these used 2.5 vCPU-hours."]}}